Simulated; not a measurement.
{"formula": "MgBi2", "space_group": "Cmcm", "property": "plasma frequency and Fermi velocity", "method": {"name": "r²SCAN+rVV10", "program": "The DFT code and BoltzTraP2 26.3.1", "known_error": "In our tests on 28 metals, its plasma frequencies missed the measured ones by 13% in the median and were mostly too high, most of all in the magnets Fe and FeSn, at 1.7 and 2.6 times the measured."}, "notes": ["BoltzTraP2 interpolated the bands from 1480 irreducible k-points. The sums over the Fermi surface are at 300 K, without spin–orbit coupling. The plasma frequency is Drude's, unscreened. All electrons are taken to have one mean free path λ, which isn't calculated. Correlations that make electrons heavier are left out."], "caution": "The crystal's structure or ground state is in some doubt; see the notes after the results.", "values": {"plasma_frequency_eV": 7.19, "rms_fermi_velocity_1e5_m_per_s": 10.7, "resistivity_times_mean_free_path_1e-16_ohm_m2": 11.3, "lowest_plasma_frequency_eV": 5.14, "highest_plasma_frequency_eV": 8.37, "resistivity_times_mean_free_path_along_best_axis_1e-16_ohm_m2": 8.97, "resistivity_times_mean_free_path_along_worst_axis_1e-16_ohm_m2": 19.0}, "structure": {"cell": {"a": 3.447, "b": 17.556, "c": 5.54}, "sites": [["Mg", "4c", 0, 0.0612, 0.25], ["Bi", "4c", 0, 0.4143, 0.25], ["Bi", "4c", 0, 0.7078, 0.25]], "relaxed_in": "r²SCAN+rVV10", "starting_structure": "a calculated one from the Alexandria database"}, "ground_state": {"method": "r²SCAN+rVV10", "program": "dft", "energy_above_hull_meV_per_atom": 137, "magnetic_order": "none"}, "notes_on_the_results": {"notes": ["The plasma frequency is 8.37 eV along a, 7.65 along c and 5.14 along b, with a root mean square of 7.19. On their own k-mesh, these sums have 0.48 states per eV and atom at the Fermi level.", "The resistivity times λ is 8.97 × 10⁻¹⁶ Ω m² along a, 9.86 along c and 19.0 along b, with a harmonic mean of 11.3.", "The remaining notes are on the crystal's structure and ground state.", "Another structure of this formula, one from the Materials Project in space group C2/m, lies 26 meV per atom below the crystal."]}, "run_times": {"this_property": ["r²SCAN+rVV10 single point with band energies (6 atoms, 288 k-points, bands at 96 k-points): 13 s on 4 vCPUs (AMD EPYC).", "r²SCAN+rVV10 single point with band energies, 6 runs (6 atoms, 288 k-points): from 7 s (bands at 220 k-points) to 19 s (bands at 1,480 k-points) on 16 vCPUs (AMD EPYC), summing to 69 s.", "BoltzTraP2, band interpolation and Boltzmann transport, 4 runs (6 atoms, 7 bands): from 15 s (220 irreducible k-points) to 28 s (1,480 irreducible k-points) on 4 vCPUs (AMD EPYC), summing to 76 s.", "Together these used 24 vCPU-minutes."]}}